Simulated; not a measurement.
{"formula": "La2MgS4", "space_group": "Pnma", "property": "orbital make-up of the electronic states", "method": {"name": "r²SCAN+rVV10, with Löwdin's projections of the states", "program": "our DFT code", "known_error": "In our tests on 61 crystals, our DFT code and VASP agreed within 0.05 eV on a centre and 1 point on a share nine times in ten, but another choice of orbitals often changes a share by 10 to 60% of itself, and typically moves a centre by 0.1 eV, or by 0.3 for an early metal's d and 0.7 for a metal's p."}, "notes": ["Our DFT code projects the states on free atoms' orbitals, made orthogonal by Löwdin's method, and our own script averages over energy, so counts and shares are approximate.", "A shell's centre is the mean energy of the middle 80% of its filled states, over all its element's atoms, and its marks are the means around their 10% and 90% points. Its count includes its share of the bonds, so a formally empty shell has one too.", "Energies are from the valence-band top, and states are counted down to −12 eV, or −17 for La 5d and S 3p. A shell may have gaps between its marks, so its centre is a mean and needn't be a level. Weight in a distant band can pull a mark far out, and the centre too.", "The shares of the highest filled and the lowest empty state are means over any states that are degenerate with them. Those within 0.3 eV can differ, since a flatter band nearby can outweigh that state.", "The rest of the states lies in shells that aren't named, such as most elements' outer s, or in no orbital, as between the atoms. Most metals' empty p shells aren't projected on, so their neighbours' counts and shares take in part of that weight.", "The d shell of La is wide enough to take in part of the neighbours' states, so its weight in the filled states can be too high.", "The f shell of La is empty in the free atom, so its count is mixed in from other states, and its weight in the filled states depends much on the projection.", "r²SCAN puts the empty f levels of La too low, so their share of the lowest empty states can be too high.", "The remaining notes are on the crystal's structure and ground state.", "The gap in r²SCAN+rVV10 is typically 20 to 30% too narrow, by our tests."], "values": {"filled_shells": {"La 5d": {"electrons_per_atom": 1.7, "centre_eV": null, "lower_mark_eV": null, "upper_mark_eV": -0.7}, "La 4f": {"electrons_per_atom": 0.2, "centre_eV": -0.71, "lower_mark_eV": -3.7, "upper_mark_eV": -0.2}, "S 3p": {"electrons_per_atom": 4.9, "centre_eV": -1.16, "lower_mark_eV": -2.4, "upper_mark_eV": -0.3}}, "shares_within_0.3_eV_of_the_valence_band_top_percent": {"S 3p": 90, "La 4f": 4, "La 5d": 3, "the rest": 3}, "shares_within_0.3_eV_of_the_conduction_band_bottom_percent": {"La 5d": 73, "La 4f": 12, "S 3p": 6, "the rest": 9}, "shares_of_the_highest_filled_state_percent": {"S 3p": 90, "La 4f": 7, "La 5d": 1, "the rest": 2}, "shares_of_the_lowest_empty_state_percent": {"La 5d": 79, "S 3p": 6, "La 4f": 2, "the rest": 12}}, "structure": {"cell": {"a": 14.031, "b": 8.392, "c": 6.666}, "sites": [["La", "4a", 0, 0, 0], ["La", "4c", 0.2261, 0.25, 0.4835], ["Mg", "4c", 0.4014, 0.25, 0.9177], ["S", "4c", 0.062, 0.25, 0.7369], ["S", "4c", 0.4094, 0.25, 0.277], ["S", "8d", 0.1714, 0.5226, 0.2419]], "relaxed_in": "r²SCAN+rVV10", "starting_structure": "a calculated one from the Materials Project"}, "ground_state": {"method": "r²SCAN+rVV10", "program": "our DFT code", "energy_above_hull_meV_per_atom": 102, "magnetic_order": "none"}, "notes_on_the_results": {"notes": ["Part of La 5d lies far down, among the s bands, which pull its lower mark down to −10.8 eV, and can pull its centre too, which comes out at −2.66 eV, so neither is given as a value.", "The remaining notes are on the crystal's structure and ground state.", "Another structure of this formula, one from the Materials Project in space group Pca2_1, lies 22 meV per atom below the crystal."]}, "run_times": {"this_property": ["Our DFT code, r²SCAN+rVV10 single point with density of states (28 atoms, 36 k-points, 252-point k-mesh for the density of states): 86 s on 16 vCPUs (AMD EPYC)."]}}